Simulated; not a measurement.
{"formula": "Li2TlPdBr6", "space_group": "P-1", "property": "dielectric response", "method": {"name": "r²SCAN+rVV10 finite displacements for the vibrations and the Born charges, by forces and Berry phases, and PBEsol+U (U = 3.5 eV on Pd) perturbation theory for the electronic permittivity, at 0 K, in its magnetic order", "program": "dft", "known_error": "In our tests on magnetic insulators, nearly all with a U, PBEsol's electronic permittivity on its own structures was typically 17% above the measured one (17 crystals, whose mean errors ran from 5 to 40%), and in CrN, where it stood in as it does here, both permittivities were about 35% above those of one measured film, but no tested crystal had a moment on a 4d or 5d metal."}, "notes": ["The indices and the reflectance, at normal incidence, hold well below the gap and above the vibrations, and the polarisability is by Clausius and Mossotti's relation. A single permittivity is a mean over directions, and the single index and the reflectance follow from the mean electronic permittivity. The principal indices are listed lowest first, and the birefringence is their spread.", "Tensors have x along a and y in the plane of a and b, and a Born tensor is that of the atom at its site's listed position, with a row for each direction of the field. An element's sites are numbered in the structure's order.", "The listed frequencies are harmonic, at Γ and transverse, with each degenerate set given once. Stability away from Γ wasn't calculated.", "The remaining notes are on the crystal's structure and ground state.", "The ground state's two gaps alone don't show whether spin–orbit coupling has inverted the bands.", "Without a U, the gap in r²SCAN+rVV10 of a compound with moments on an open d shell can be several times too narrow.", "r²SCAN+rVV10 can choose the wrong magnetic order, or give one to a crystal that really has none."], "caution": "Some of these results are doubtful; see the notes after them.", "values": {"static_permittivity": 13.4, "electronic_permittivity": 8.3, "ionic_permittivity": 5.14, "refractive_index": 2.88, "principal_refractive_indices": [2.53, 2.727, 3.327], "birefringence": 0.797, "reflectance_below_the_gap": 0.235, "electronic_polarisability_Å3_per_formula_unit": 48.0, "static_permittivity_tensor": [[13.0, -1.4, -3.5], [-1.4, 12.7, 2.0], [-3.5, 2.0, 14.6]], "electronic_permittivity_tensor": [[8.45, -1.02, -2.06], [-1.02, 7.89, 0.75], [-2.06, 0.75, 8.56]], "born_charges_e": [{"site": "Li", "mean": 1.1, "tensor": [[1.35, 0.02, 0.03], [-0.02, 1.32, -0.02], [0, -0.01, 0.62]]}, {"site": "Tl", "mean": 2.12, "tensor": [[1.68, 0.24, -0.31], [-0.21, 1.42, 0.15], [-0.42, 0, 3.27]]}, {"site": "Pd", "mean": 1.7, "tensor": [[1.89, -0.63, -0.15], [0.61, 2.04, 0.17], [-0.41, -0.02, 1.17]]}, {"site": "Br1", "mean": -0.91, "tensor": [[-0.5, -0.14, 0.32], [-0.29, -1.36, 0.73], [0.41, 0.73, -0.85]]}, {"site": "Br2", "mean": -0.82, "tensor": [[-1.22, -0.1, -0.76], [-0.23, -0.46, -0.3], [-0.63, -0.24, -0.77]]}, {"site": "Br3", "mean": -1.28, "tensor": [[-1.41, 0.41, 0.64], [0.35, -1.23, -0.57], [0.63, -0.47, -1.21]]}], "infrared_active_frequencies_cm-1": [33, 41, 52, 75, 77, 101, 102, 117, 119, 145, 191, 228, 234, 248, 282], "permittivity_that_each_adds": [0.63, 0.31, 1.66, 0.05, 0.15, 0.22, 0.01, 0.17, 0.11, 0.27, 0.68, 0.44, 0.03, 0.23, 0.18], "other_optical_frequencies_cm-1": [63, 65, 70, 95, 103, 111, 120, 136, 178, 191, 250, 282], "highest_polar_longitudinal_frequency_cm-1": 295}, "structure": {"cell": {"a": 6.516, "b": 6.577, "c": 8.234, "alpha": 90.23, "beta": 68.28, "gamma": 62.37}, "sites": [["Li", "2i", 0.3507, 0.8353, 0.4942], ["Tl", "1a", 0, 0, 0], ["Pd", "1g", 0, 0.5, 0.5], ["Br", "2i", 0.1351, 0.7461, 0.3081], ["Br", "2i", 0.194, 0.553, 0.6953], ["Br", "2i", 0.4517, 0.1095, 0.2901]], "relaxed_in": "r²SCAN+rVV10", "starting_structure": "a calculated one from the Alexandria database"}, "ground_state": {"method": "r²SCAN+rVV10", "program": "dft", "energy_above_hull_meV_per_atom": 61, "magnetic_order": "antiferromagnetic"}, "notes_on_the_results": {"notes": ["Perturbation theory here doesn't take r²SCAN with spin, so the electronic permittivity is PBEsol+U's, on the same structure. HSE06 gave no electronic permittivity. The response to a field didn't converge with the k-points of our usual mesh, and no finer one was run. So PBEsol stood in for HSE06, with a U of 3.5 eV on Pd. In our tests PBEsol+U's value was 8 to 34% above HSE06's in seven magnets, and 81% in one with a narrow gap, so it doesn't compare well with another crystal's in HSE06.", "Of the 5.14 that the ions add to the mean permittivity, 1.66 comes from the vibration at 52 cm⁻¹ (kinetic energy 66% Tl and 30% Br), 0.68 from that at 191 cm⁻¹ (84% Li) and 0.63 from that at 33 cm⁻¹ (70% Tl and 24% Br). The polar vibrations' mean frequency, weighted by what each adds and taken over inverse squares, is 59 cm⁻¹.", "The lowest optical vibration's kinetic energy is 70% Tl and 24% Br, and the highest one's 82% Li and 10% Pd.", "Spin–orbit coupling may invert the bands, and these values, which leave it out, could then be far off.", "With so narrow a gap the electronic permittivity can be far off.", "Whether it has a gap depends on its magnetic state, since it is a metal in at least one other that was tried.", "The structure's symmetry forbids piezoelectricity.", "For comparison, the crystal was relaxed again and calculated wholly in PBEsol, with a U of 3.5 eV on Pd, without dispersion forces. Its volume there is 1.1% smaller. That gives a mean electronic permittivity of 9.11 and a static one of 14.7, with the lowest vibration at 31 cm⁻¹. That relaxation, and any run in PBEsol with phonons or Berry phases, count in this record's times, but not in its values."]}, "run_times": {"this_property": ["r²SCAN+rVV10 finite-difference Γ-point phonons with their ground state (20 atoms, 84 k-points, spin-polarised): 4.6 h on 16 vCPUs (AMD EPYC).", "r²SCAN+rVV10 single point with Berry-phase polarisation, 31 runs (20 atoms, 120 k-points, spin-polarised): 2.0 to 6.6 min each on 16 vCPUs (AMD EPYC), summing to 1.7 h.", "HSE06 single point (20 atoms, 18 k-points, spin-polarised): 12 min on 16 vCPUs (Intel Xeon).", "HSE06 DFPT permittivity and Born charges with their ground state (20 atoms, 18 k-points, spin-polarised): 43 min on 32 vCPUs (AMD EPYC).", "PBEsol+U single point, 14 runs (20 atoms, spin-polarised): from 17 s (12 k-points, light settings) to 45 s (18 k-points) on 4 vCPUs, summing to 6.7 min.", "PBEsol+U single point, 2 runs (20 atoms, spin-polarised): 37 s (84 k-points) and 45 s (96 k-points) on 16 vCPUs (AMD EPYC).", "PBEsol+U search for the lowest filling of the orbitals, 3 runs (20 atoms, 6 k-points, spin-polarised, light settings): 11 to 27 s each on 4 vCPUs, summing to 55 s.", "PBEsol+U single point with band energies, 6 runs (20 atoms, spin-polarised): from 32 s (84 k-points, bands at 89 k-points) to 99 s (80 k-points, bands at 140 k-points) on 16 vCPUs (AMD EPYC), summing to 5.8 min.", "PBEsol+U DFPT permittivity and Born charges with their ground state (20 atoms, 84 k-points, 480-point k-mesh for the field's response in a reduced basis, spin-polarised): 14 min on 32 vCPUs (Intel Xeon).", "PBEsol+U relaxation, 2 runs (20 atoms, spin-polarised): 84 s (80 k-points, 2 steps) and 4.3 min (48 k-points, 12 steps) on 16 vCPUs (AMD EPYC).", "PBEsol+U DFPT Γ-point phonons, permittivity and Born charges with their ground state (20 atoms, 80 k-points, 720-point k-mesh for the field's response in a reduced basis, spin-polarised): 66 min on 32 vCPUs (Intel Xeon).", "Together these used 174 vCPU-hours."]}}